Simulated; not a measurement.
{"formula": "V3Cr8Al", "space_group": "P3m1", "property": "optical response and colour of a metal", "method": {"name": "r²SCAN", "program": "dft", "known_error": "In our tests on 21 metals, its reflectance near 633 nm missed the measured one by 4 percentage points in the median, but by 19 to 28 in copper, TiN and AuAl₂, and in an earlier test by 38 in VN."}, "notes": ["The spectrum is that of independent particles, without local fields or spin–orbit coupling. The free electrons' damping isn't calculated, but taken as 0.1 eV. The transitions between bands are smeared by 0.1 eV, and their lifetimes, which would smooth peaks and dips, are left out.", "A reflectance is a flat surface's at normal incidence, and the colour is that of its mirror reflection in daylight. They and ε are means over polarisations. The film is free-standing and has that mean ε, and the sunlight is AM1.5G. The sphere is far smaller than the wavelength, and a value for a range is a mean over photon energy. The dip is the lowest clear local minimum from 390 to 750 nm, and its place is only rough.", "The lowest plasmon is taken as the first energy at which ε₁ rises through zero with an ε₂ under 2, or under 5 if that zero is sharp. The strongest peak of energy loss can lie far higher. Over 8 eV ε₁ often grazes zero, so the plasmon can be many eV wide, and another zero could have counted. Its energy hasn't been tested against measurement.", "The remaining notes are on the crystal's structure and ground state.", "r²SCAN puts the magnetic metals Cr, Fe and Co too low in energy beside many of their compounds, so one that has been made can seem unstable, most of all where that element is among its competing phases."], "structure": {"cell": {"a": 4.713, "c": 7.728}, "sites": [["V", "1a", 0, 0, 0], ["V", "1a", 0, 0, 0.3826], ["V", "1b", "1/3", "2/3", 0.5018], ["Cr", "1c", "2/3", "1/3", 0.4413], ["Cr", "1c", "2/3", "1/3", 0.944], ["Cr", "3d", 0.4951, 0.5049, 0.1929], ["Cr", "3d", 0.8368, 0.1632, 0.6905], ["Al", "1b", "1/3", "2/3", 0.8775]], "relaxed_in": "r²SCAN", "starting_structure": "a guess, made by putting other elements into a known structure and scaling its cell"}, "values": {"unscreened_plasma_energy_of_free_electrons_eV": 2.76, "least_unscreened_plasma_energy_over_polarisations_eV": 1.95, "polarisation_of_plasmon_and_onset": "across c", "lowest_plasmon_eV": 21.31, "interband_onset_eV": null, "reflectance_percent": {"450 nm": 63, "550 nm": 63, "633 nm": 61, "650 nm": 61}, "permittivity_at_633_nm": {"ε1": 8.4, "ε2": 39}, "dip_in_reflectance": {"wavelength_nm": 630, "reflectance_percent": 61}, "interband_ε2": {"0.5 eV": 86, "0.75 eV": 59, "1 eV": 56, "1.25 eV": 44, "1.5 eV": 44, "2 eV": 39, "3 eV": 29, "5 eV": 8.9}, "colour_CIELAB": {"L*": 83, "a*": -1, "b*": 0, "C*": 1}, "sunlight_absorbed_by_an_opaque_piece_percent": 36, "daylight_through_a_10_nm_film_percent": 10, "width_of_hyperbolic_range_eV": 0.0, "absorption_of_a_small_sphere_in_water_um2_per_um3": {"400 to 700 nm": 7.4, "700 to 1350 nm": 2.8}, "mean_interband_ε2_from_800_to_2500_nm": 55}, "ground_state": {"method": "r²SCAN", "program": "dft", "energy_above_hull_meV_per_atom": 290, "magnetic_order": "none"}, "notes_on_the_results": {"notes": ["The free electrons' plasma energy is 2.76 eV (3.1 across c and 2.0 along c). The plasmon is given for light polarised across c, where the crystal conducts best. That polarisation's ε₁ first rises through zero at 0.35 eV, but with an ε₂ of 124 that is too damped to count as a plasmon. The lowest zero that is sharp, or has little loss, is the plasmon at 21.31 eV.", "For light polarised across c, the ε₂ of the transitions between bands is already over 1 at 0.3 eV, the lowest energy that is looked at, so no onset is given. A clear window, in which it stays under 1 just above the plasmon, is looked for only where the plasmon lies under 5 eV.", "The absorption of a small sphere of it in water has no strong, clear peak between 0.5 and 5 eV, but rises to 41 μm² per μm³ by 5 eV. The sphere's plasmon needs ε₁ near −3.5 and a small ε₂.", "From 2.25 eV to 2.47 eV, ε₁ is negative for one polarisation and positive for another. But to count as hyperbolic it has to be larger in size than ε₂ in both, and no such range is 0.05 eV wide. Within that stretch it comes nearest at 2.36 eV, where ε is 3.0 + 38i across c and −2.5 + 37i along c."]}, "run_times": {"this_property": ["r²SCAN single point with independent-particle optics (12 atoms, 450 k-points, 181 bands, k·p interpolation between the k-points): 2.7 min on 4 vCPUs (AMD EPYC)."]}}